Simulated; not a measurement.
{"formula": "LiIn", "space_group": "Fd-3m", "property": "relaxed structure and formation energy", "method": {"name": "r²SCAN", "program": "dft", "known_error": "On alloys and other crystals with few anions or none in our tests, it missed measured formation enthalpies by 0.05 eV per atom and volumes by 1.5% on average. Its competing phases and elements may have used one too. Put on one zero, their energies agreed within 0.13 meV per atom in nine of ten, but about one magnetic run in fifty ended in another state."}, "notes": ["A learned potential took the relaxation's first steps, and DFT finished it. No distortion of lower symmetry was looked for, except any that an order of spins or orbitals brings, so the crystal may be unstable against one.", "The hull is built from a list of measured and predicted phases of these elements, in the same method. Most of those were relaxed by a learned potential and then loosely by DFT, which in a few left the potential's cell as it was.", "The states at the Fermi level are averaged over about 0.1 eV.", "The formation energy is relative to bcc Li and tetragonal In.", "A real form can lie above another if it is made at high pressure or temperature. DFT can also misrank two forms, as r²SCAN puts rutile above anatase, and hcp Co above bcc."], "values": {"formation_energy_eV_per_atom": -0.357, "energy_above_hull_meV_per_atom": 12, "cohesive_energy_eV_per_atom": 2.35, "band_gap_eV": 0.0, "states_at_fermi_level_per_eV_per_atom": 0.16, "unenhanced_sommerfeld_coefficient_mJ_per_K2_per_mol_of_atoms": 0.37, "density_g_per_cm3": 5.08, "volume_Å3_per_atom": 19.89, "magnetic_order": "none", "dimensions_of_bonding": 3, "is_polar": false, "nearest_neighbours_Å": {"Li–In": 2.96, "Li–Li": 2.96}, "neighbours": {"Li": "4 Li at 2.96 Å and 10 In (4 at 2.96 and 6 at 3.41 Å)", "In": "10 Li (4 at 2.96 and 6 at 3.41 Å) and 4 In at 2.96 Å"}, "lowest_mixture_of_other_formulas": [{"formula": "Li5In6", "space_group": "P-1", "share_of_atoms": 0.55, "formation_energy_eV_per_atom": -0.364, "structure_is_from": "our own calculations"}, {"formula": "Li5In4", "space_group": "P-3m1", "share_of_atoms": 0.45, "formation_energy_eV_per_atom": -0.375, "structure_is_from": "the Materials Project"}], "energy_above_that_mixture_meV_per_atom": 12}, "measured": ["Measured at an unlisted temperature: a = 6.786 Å (Zeitschrift für Physikalische Chemie, Abteilung B: Chemie der Elementarprozesse, Aufbau der Materie 20, 245, 1933; COD 1539527). Cells that old were often given in kX units, and so may be 0.2% too short. The relaxed volume is 1.8% larger.", "The measured melting point is 903 K (quoted by Gierlotka et al., Journal of Mining and Metallurgy, Section B: Metallurgy, 2022).", "The measured voltage against the metal of its Li atoms is 0.62 V, from LiIn to In, by coulometric titration (quoted by Yanev et al., Journal of The Electrochemical Society, 2024).", "Measured: density 5.158 g/cm³ (single crystal, 293 K).", "Measured: volume 19.53 Å³/atom (diffraction)."], "structure": {"origin_choice": 2, "cell": {"a": 6.827}, "sites": [["Li", "8a", 0.125, 0.125, 0.125], ["In", "8b", 0.375, 0.375, 0.375]], "relaxed_in": "r²SCAN", "before_relaxation": {"source": "a measured one from the Crystallography Open Database", "space_group": "Fd-3m", "origin_choice": 2, "cell": {"a": 6.786}, "sites": [["Li", "8a", 0.125, 0.125, 0.125], ["In", "8b", 0.375, 0.375, 0.375]]}}, "notes_on_the_results": {"notes": ["Another structure of this formula, one from Alexandria in space group Pnma, lies 9 meV per atom below the crystal. That structure has a formation energy of −0.366 eV per atom and 19.9 Å³ per atom, and is listed with 8 atoms in its primitive cell. On its own mesh of k-points, that structure's gap is zero in r²SCAN.", "The relaxed crystal is itself among the listed phases, one from the Materials Project, and the Materials Project or the COD lists a sample in its space group.", "No moments survive from a start with parallel spins.", "It has no gap, as the valence and conduction bands overlap, by at least 0.61 eV."]}, "run_times": {"relaxation_and_ground_state": ["r²SCAN single point, 3 runs (4 atoms): from 3 s (432 k-points, spin-polarised, light settings) to 4 s (5×5×5 k-mesh, spin-polarised) on 4 vCPUs, summing to 10 s.", "r²SCAN relaxation, 2 runs (4 atoms, 4 steps): 4 s (8×8×8 k-mesh) and 9 s (14×14×14 k-mesh) on 4 vCPUs (Intel Xeon 6975P-C).", "r²SCAN single point with band energies, 3 runs (4 atoms, 8×8×8 k-mesh): from 3 s (bands at 299 k-points) to 6 s (bands at 108 k-points) on 4 vCPUs, summing to 12 s.", "Together these used 2.3 vCPU-minutes."]}}